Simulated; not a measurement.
{"formula": "MoFeNi2", "space_group": "I-4m2", "property": "relaxed structure and formation energy", "method": {"name": "r²SCAN", "program": "dft", "known_error": "On magnetic metals in our tests, it missed measured formation enthalpies by 0.08 eV per atom and volumes by 2% on average. Its competing phases and elements may have used any of our builds. Put on one zero, their energies agreed within 0.13 meV per atom in nine of ten, but about one magnetic run in fifty ended in another state."}, "notes": ["A learned potential took the relaxation's first steps, and DFT finished it. No distortion of lower symmetry was looked for, except any that an order of spins or orbitals brings, so the crystal may be unstable against one.", "The hull is built from a list of measured and predicted phases of these elements, in the same method. Most of those were relaxed by a learned potential and then loosely by DFT, which in a few left the potential's cell as it was.", "In our tests the cohesive energies of 22 transition metals missed by 0.4 eV per atom on average, and a compound carries its elements' errors in proportion.", "The states at the Fermi level are averaged over about 0.1 eV.", "A label such as Ni1 counts that element's sites, in the structure's order.", "The formation energy is relative to bcc Mo, ferromagnetic bcc Fe and ferromagnetic fcc Ni.", "Our list of phases has no other structure of this formula, so none was compared.", "r²SCAN puts the magnetic metals Cr, Fe and Co too low in energy beside many of their compounds, so one that has been made can seem unstable, most of all where that element is among its competing phases. In our tests, the formation energies of CoSb, Co₂P, Zr₂Co, HfCo₂, FeGe, FeSi and Cr₃Si lay about 0.1 to 0.2 eV per atom above measured ones, but those of Pt's alloys with Cr or Fe (CrPt₃, FePt, FePt₃ and Fe₃Pt) lay about as far below.", "r²SCAN can give a metal moments that are too large, or that the real one lacks, and can choose the wrong order."], "structure": {"cell": {"a": 3.638, "c": 7.2}, "sites": [["Mo", "2a", 0, 0, 0], ["Fe", "2c", 0, 0.5, 0.25], ["Ni", "2b", 0, 0, 0.5], ["Ni", "2d", 0, 0.5, 0.75]], "relaxed_in": "r²SCAN", "before_relaxation": {"source": "a calculated one from the Alexandria database", "space_group": "I-4m2", "cell": {"a": 3.66, "c": 7.181}, "sites": [["Mo", "2a", 0, 0, 0], ["Fe", "2c", 0, 0.5, 0.25], ["Ni", "2b", 0, 0, 0.5], ["Ni", "2d", 0, 0.5, 0.75]]}}, "values": {"formation_energy_eV_per_atom": 0.095, "energy_above_hull_meV_per_atom": 186, "cohesive_energy_eV_per_atom": 4.81, "band_gap_eV": 0.0, "states_at_fermi_level_per_eV_per_atom": 0.93, "unenhanced_sommerfeld_coefficient_mJ_per_K2_per_mol_of_atoms": 2.18, "density_g_per_cm3": 9.38, "volume_Å3_per_atom": 11.91, "magnetic_order": "ferrimagnetic", "kind_of_order_is_decided_in_this_method": true, "net_moment_μB_per_formula_unit": 1.04, "dimensions_of_bonding": 3, "is_polar": false, "nearest_neighbours_Å": {"Fe–Ni": 2.56, "Mo–Fe": 2.56, "Mo–Ni": 2.56}, "neighbours": {"Mo": "4 Fe at 2.56 Å and 8 Ni (4 at 2.56 and 4 at 2.57 Å) [cuboctahedron]", "Fe": "4 Mo at 2.56 Å and 8 Ni (4 at 2.56 and 4 at 2.57 Å) [cuboctahedron]", "Ni1": "4 Fe at 2.56 Å, 4 Ni at 2.56 Å and 4 Mo at 2.57 Å [cuboctahedron]", "Ni2": "4 Mo at 2.56 Å, 4 Ni at 2.56 Å and 4 Fe at 2.57 Å [cuboctahedron]"}, "shortest_distances_of_other_pairs_Å": {"Mo–Mo": 3.64, "Fe–Fe": 3.64}, "lowest_mixture_of_other_formulas": [{"formula": "FeNi3", "space_group": "Pm-3m", "share_of_atoms": 0.5, "formation_energy_eV_per_atom": -0.13, "structure_is_from": "the Materials Project"}, {"formula": "FeNi", "space_group": "P4/mmm", "share_of_atoms": 0.25, "formation_energy_eV_per_atom": -0.105, "structure_is_from": "the Materials Project"}, {"formula": "Mo", "share_of_atoms": 0.25}], "energy_above_that_mixture_meV_per_atom": 186}, "run_times": {"relaxation_and_ground_state": ["The learned potential PET-OMat, first guess at the structure, which DFT may not use (4 atoms): 10 s on 4 vCPUs (AMD EPYC).", "r²SCAN single point, 5 runs (4 atoms, spin-polarised): from 22 s (200 k-points) to 2.8 min (864 k-points, light settings) on 4 vCPUs (Intel Xeon), summing to 7.9 min.", "r²SCAN relaxation (4 atoms, 800 k-points, spin-polarised, 5 steps): 21 s on 4 vCPUs (Intel Xeon).", "r²SCAN relaxation, 5 runs (spin-polarised): from 23 s (8 atoms, 400 k-points, 6 steps) to 38 s (4 atoms, 4,500 k-points, 6 steps) on 16 vCPUs (Intel Xeon), summing to 2.6 min.", "r²SCAN single point, 9 runs (light settings): from 11 s (4 atoms, 972 k-points) to 68 s (16 atoms, 243 k-points, spin-polarised) on 4 vCPUs (Intel Xeon), summing to 5.1 min.", "r²SCAN single point, 6 runs (spin-polarised): from 17 s (8 atoms, 512 k-points, light settings) to 58 s (16 atoms, 1,200 k-points) on 16 vCPUs (Intel Xeon), summing to 3.3 min.", "r²SCAN single point with band energies (4 atoms, 4,800 k-points, bands at 392 k-points, spin-polarised): 31 s on 16 vCPUs (Intel Xeon).", "Together these used 2.6 vCPU-hours."]}}